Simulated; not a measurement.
{"molecule": "In(OH)(Me-amd)2", "what": "The cross section and rate for the ionisation of bis(N,N'-dimethylacetamidinato)(hydroxo)indium by electrons, with its polarisability, in the gas", "formula": "C8H19InN4O", "ligands": {"OH": "hydroxo", "Me-amd": "N,N'-dimethylacetamidinato"}, "about": "Each species is calculated as one molecule in vacuum, in its lowest form found. Molecules are chosen to fill series, and some have never been made.", "series": ["The ions of M(OH)(Me-amd)2, in the gas", "The ions of In(OH)X2, in the gas"], "method": {"structure": "The lowest form found of the neutral, a singlet, from starts that the learned potential OrbMol-v2 proposed. It was relaxed in ωB97X-D3(BJ), in PySCF.", "cross_section": "The binary-encounter-Bethe (BEB) model of Kim and Rudd (Phys. Rev. A 50, 3954), a formula with no fitted constant, on the binding and kinetic energies of Hartree–Fock orbitals from PySCF 2.15.1. Those are in def2-TZVP. The level with the largest share (78%) of the orbital that ωB97X-D3(BJ)'s ion lacks is moved to ωB97M-V's vertical ionisation energy, as is any that lies above that, and the others keep Hartree–Fock's energies, which are often too deep. The rates depend strongly on those levels, so they're rougher than the peak. It's the total over all the ions that a collision gives, but leaves out excitation followed by autoionisation. Orbitals of like energies are listed together. Atoms beyond Ne have that basis uncontracted, and SBKJC core potentials, after Huo and Kim (Chem. Phys. Lett. 319, 576). Ionisation from those cores is left out.", "on_G₀W₀'s_levels": "The same sum, on ωB97X-D3(BJ)'s orbitals in that basis, with their binding energies from PySCF's G₀W₀ (density-fitted, by analytic continuation), and with no level moved. Each estimates a band of the photoelectron spectrum, without spin–orbit coupling, though beyond about 20 eV a real band often breaks up into satellites. Levels that DFT puts deeper than 40 eV only keep DFT's energies, and are marked so. A level's make-up is Löwdin's, in the free atoms' orbitals.", "dipole_and_polarisability": "ωB97M-V without its VV10 term, in PySCF, with all electrons in x2c-TZVPPall and diffuse functions. The polarisability is the electronic part alone, from the dipole in small static fields."}, "checks_against_measurements": ["On 13 measured peak cross sections of main-group molecules (etchants, CO2 and halides of Si, Ga, Ge and Sn), BEB on Hartree–Fock's levels is off by a mean of 1.54 Å² (20.6%), and it misses the limits that were set beforehand (20% in values, 50% in their differences, and 85% of those with the right sign). Its mean signed error is -9.8%, and its largest is 3.71 Å². Its differences between related molecules are 38% off, and 10 of the 11 that are clearly not zero have the right sign. On those 13, BEB on G₀W₀'s levels is off by 22.7%, and misses the limits too. On 7 more (alcohols, oxides of nitrogen and C2H2), which are too few to judge, the two are off by 12.5% and 20.6%, or 16.1% and 19.5% with a rough value for SiMe4.", "The rates, and the cross sections away from the peak, aren't checked.", "On 240 measured photoelectron bands up to 20 eV, of 50 small closed-shell molecules with no metal (matched in order), G₀W₀ is off by a mean of 0.24 eV (1.6%) and at most 1.0 eV, which passes the limit of 3% that was set beforehand. On 58 measured first bands of closed shells, many with heavy atoms, G₀W₀ is off by a mean of 0.15 eV (1.3%) and at most 0.5 eV, which passes the limit of 3% that was set beforehand. Radicals' aren't checked.", "On 16 measured polarisabilities (of hydrides, halides, three metallocenes and OsO4), ωB97M-V is off by a mean of 0.31 Å³ (3.6%), which passes the limit of 6% that was set beforehand, as do its trends. It had no case like this one, so this counts as unchecked."], "vertical_ionisation_energy_eV": {"ωB97M-V": 7.47, "PBE0-D3(BJ)": 7.12, "r²SCAN-D4": 6.85, "B2GP-PLYP-D3(BJ)": 7.55}, "Hartree–Fock_orbitals_[binding_eV,kinetic_eV,electrons]": [[8.5, 44.9, 2, "moved to the ionisation energy"], [8.7, 44.2, 2], [10.9, 52.2, 4], [11.3, 54.2, 4], [12.2, 41.1, 2], [12.6, 35.3, 4], [13.1, 42.9, 2], [14.5, 36.6, 4], [15.0, 33.3, 4], [15.2, 29.6, 6], [15.5, 37.5, 4], [15.7, 27.5, 4], [17.0, 26.4, 4], [17.7, 34.8, 8], [19.3, 41.3, 4], [23.8, 43.7, 4], [25.7, 58.3, 4], [26.7, 116.2, 6], [26.8, 84.2, 2], [26.9, 97.2, 2], [27.2, 51.5, 4], [31.2, 50.9, 4], [33.4, 72.6, 2], [34.4, 49.0, 4], [96.1, 89.5, 6], [143.3, 59.6, 2], [306.5, 436.0, 16], [422.4, 601.8, 8], [557.1, 794.5, 2]], "BEB_cross_section_Å²": {"8 eV": 0.108, "10 eV": 0.736, "12 eV": 1.69, "15 eV": 4.15, "20 eV": 10.6, "30 eV": 21.0, "50 eV": 30.5, "70 eV": 33.1, "100 eV": 32.8, "200 eV": 26.8, "500 eV": 16.2, "1000 eV": 9.92}, "its_peak": {"eV": 80, "Å²": 33.3}, "BEB_rate_coefficient_for_Maxwellian_electrons_m³_per_s": {"kT = 2 eV": {"value": 1e-15, "with_the_methods'_highest_and_lowest_ionisation_energies": [1e-15, 1.3e-15]}, "kT = 3 eV": {"value": 6.8e-15, "with_the_methods'_highest_and_lowest_ionisation_energies": [6.7e-15, 7.8e-15]}, "kT = 5 eV": {"value": 4.1e-14, "with_the_methods'_highest_and_lowest_ionisation_energies": [4.1e-14, 4.4e-14]}, "kT = 10 eV": {"value": 2.1e-13, "with_the_methods'_highest_and_lowest_ionisation_energies": [2.1e-13, 2.2e-13]}}, "on_G₀W₀'s_levels": {"G₀W₀_levels_[binding_eV,kinetic_eV,electrons,make-up]": [[7.8, 46.6, 4, "86% N 2p"], [9.6, 59.5, 4, "62% O 2p, 22% N 2p"], [9.8, 52.7, 2, "54% N 2p"], [10.1, 51.0, 2, "41% N 2p, 24% O 2p"], [11.0, 43.1, 2, "49% N 2p"], [11.5, 35.9, 4, "39% C 2p, 34% N 2p"], [11.9, 41.7, 2, "24% C 2p, 24% N 2p"], [13.5, 37.1, 4, "54% C 2p, 25% H 1s"], [14.0, 35.1, 4, "52% C 2p, 30% H 1s"], [14.1, 39.4, 2, "35% C 2p, 27% O 2p"], [14.3, 32.2, 8, "52% C 2p, 29% H 1s"], [14.7, 27.4, 4, "54% C 2p, 31% H 1s"], [15.5, 27.0, 4, "56% C 2p, 20% H 1s"], [16.1, 36.1, 6, "48% C 2p, 26% N 2p"], [16.2, 32.4, 2, "49% C 2p, 25% N 2p"], [17.2, 41.7, 4, "36% C 2p"], [21.0, 46.4, 4, "29% C 2s, 29% H 1s"], [22.5, 88.7, 4, "57% In 4d"], [23.0, 115.2, 6, "92% In 4d"], [23.3, 67.6, 4, "37% In 4d, 24% C 2s"], [23.7, 41.5, 4, "48% C 2s, 25% H 1s"], [26.4, 51.2, 4, "43% N 2s, 24% C 2p"], [28.4, 73.2, 2, "72% O 2s"], [28.9, 49.6, 4, "40% N 2s, 33% C 2s"], [83.9, 89.8, 6, "100% In 4p", "DFT's"], [126.9, 60.4, 2, "99% In 4s", "DFT's"], [280.3, 435.5, 16, "99% C 1s", "DFT's"], [391.4, 601.3, 8, "100% N 1s", "DFT's"], [520.9, 793.9, 2, "100% O 1s", "DFT's"]], "BEB_cross_section_Å²": {"8 eV": 0.0711, "10 eV": 0.929, "12 eV": 2.6, "15 eV": 6.14, "20 eV": 14.2, "30 eV": 26.0, "50 eV": 36.2, "70 eV": 38.6, "100 eV": 37.9, "200 eV": 30.6, "500 eV": 18.3, "1000 eV": 11.2}, "its_peak": {"eV": 76, "Å²": 38.7}, "BEB_rate_coefficient_for_Maxwellian_electrons_m³_per_s": {"kT = 2 eV": 1.4e-15, "kT = 3 eV": 9.5e-15, "kT = 5 eV": 5.5e-14, "kT = 10 eV": 2.7e-13}, "agreement": "Its first level, at 7.73 eV, is 3% above ωB97M-V's vertical ionisation energy. Its peak is 16% above that on Hartree–Fock's levels, and its rate at kT = 3 eV is 39% above theirs."}, "in_ωB97M-V": {"dipole_moment_D": 4.18, "mean_polarisability_Å³": 25.2}, "atoms_in_ωB97X-D3(BJ)_Å": "In 0.000 0.000 0.000; O -1.569 1.091 -0.612; H -1.697 1.860 -0.048; C -0.668 -3.150 1.193; N -0.265 -2.156 0.226; C 0.138 -2.430 -1.010; C 0.179 -3.814 -1.599; N 0.497 -1.359 -1.697; C 0.898 -1.422 -3.082; H -1.590 -3.684 0.899; H -0.875 -2.645 2.148; H 0.117 -3.903 1.388; H 1.187 -4.032 -1.982; H -0.100 -4.586 -0.872; H -0.513 -3.870 -2.454; H 0.104 -1.824 -3.738; H 1.126 -0.406 -3.435; H 1.805 -2.036 -3.236; C 3.101 1.444 -0.260; N 1.897 1.010 0.407; C 1.672 1.139 1.710; C 2.635 1.783 2.672; N 0.510 0.643 2.099; C 0.073 0.684 3.475; H 4.013 0.972 0.150; H 3.038 1.155 -1.320; H 3.239 2.540 -0.228; H 2.925 1.060 3.450; H 3.540 2.150 2.175; H 2.144 2.627 3.181; H 0.741 0.120 4.153; H -0.925 0.229 3.548; H -0.008 1.715 3.869", "run_times": ["ωB97X-D3(BJ) relaxations of a neutral species, with its vibrations, and its single points in four functionals and with spin–orbit coupling, and its ions at that structure, its Hartree–Fock orbitals and its dipole in small fields, in PySCF (33 atoms): 3,472 s on 16 vCPUs (Intel Xeon).", "ωB97X-D3(BJ) single points of a neutral and its cation, with the neutral's Hartree–Fock orbitals and G0W0 levels, in PySCF (33 atoms): 902 s on 32 vCPUs (AMD EPYC)."]}